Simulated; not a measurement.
{"formula": "K2ThTeO6", "space_group": "Fm-3m", "property": "phonon spectrum", "method": {"name": "harmonic phonons by finite displacements in r²SCAN", "program": "Our DFT code for the forces and phonopy 4.13 for the interpolation, with our own scripts for the force constants and sums", "known_error": "In our tests of r²SCAN on insulators without moments, the highest optical frequency at Γ, without any longitudinal shift, was typically 1.3% from the measured one (91 crystals) and the entropy at 298 K 1.2% (62), with nine in ten within about 6 and 4%, but one soft polar mode was 30% too low."}, "notes": ["The force constants are from frozen waves at 8 distinct wavevectors, on a superlattice that is at least 23 Å across.", "The LO–TO splitting is from Born charges and ε∞ found by perturbation theory in our DFT code with r²SCAN.", "The sums over the modes are given whether or not the crystal survives to each temperature, and leave out anharmonicity and thermal expansion.", "An instability between the calculated wavevectors could be missed, as could a weak one to a uniform strain.", "The Debye temperature is that of a Debye spectrum with the same mean frequency, and can lie far from the usual one, which rests on the sound waves.", "The dispersion's lines are in the reciprocal axes of the conventional cell, and run from Γ up to the wave that doubles the primitive cell. At ζ = 0 the longitudinal modes have their shift for that direction.", "The vibrations are calculated without spin–orbit coupling, which can shift them with such heavy atoms.", "The remaining notes are on the crystal's structure and ground state.", "The gap in r²SCAN is typically 20 to 30% too narrow, by our tests."], "values": {"has_imaginary_modes": false, "highest_frequency_cm-1": 799, "optical_frequencies_at_gamma_cm-1": [83, 83, 83, 136, 136, 136, 138, 138, 138, 191, 191, 191, 256, 256, 256, 352, 352, 352, 394, 394, 394, 559, 559, 621, 621, 621, 794], "frequencies_at_zone_boundary_cm-1": {"X": [76, 76, 90, 109, 124, 125, 125, 129, 129, 154, 178, 186, 186, 191, 191, 270, 270, 270, 357, 357, 380, 380, 410, 434, 562, 610, 616, 616, 753, 786], "L": [101, 101, 112, 121, 121, 132, 136, 141, 141, 154, 154, 173, 173, 177, 194, 239, 281, 281, 360, 360, 375, 375, 402, 432, 556, 556, 616, 616, 770, 799]}, "dispersion_cm-1": {"(ζ, 0, 0)": {"ζ = 0": [0, 0, 0, 83, 83, 83, 136, 136, 138, 138, 138, 142, 191, 191, 246, 256, 256, 256, 352, 352, 394, 394, 394, 421, 559, 559, 621, 621, 768, 794], "ζ = 1/2": [53, 53, 87, 119, 128, 128, 131, 134, 134, 138, 138, 151, 196, 196, 199, 263, 263, 264, 355, 355, 387, 387, 402, 422, 560, 580, 618, 618, 760, 794], "ζ = 1": [76, 76, 90, 109, 124, 125, 125, 129, 129, 154, 178, 186, 186, 191, 191, 270, 270, 270, 357, 357, 380, 380, 410, 434, 562, 610, 616, 616, 753, 786]}, "(ζ, ζ, 0)": {"ζ = 0": [0, 0, 0, 83, 83, 83, 136, 136, 138, 138, 138, 142, 191, 191, 246, 256, 256, 256, 352, 352, 394, 394, 394, 421, 559, 559, 621, 621, 768, 794], "ζ = 1/2": [75, 97, 115, 123, 131, 132, 135, 137, 137, 140, 155, 158, 168, 196, 198, 254, 268, 284, 356, 358, 377, 378, 413, 422, 555, 575, 616, 616, 767, 794], "ζ = 1": [76, 76, 90, 109, 124, 125, 125, 129, 129, 154, 178, 186, 186, 191, 191, 270, 270, 270, 357, 357, 380, 380, 410, 434, 562, 610, 616, 616, 753, 786]}, "(ζ, ζ, ζ)": {"ζ = 0": [0, 0, 0, 83, 83, 83, 136, 136, 138, 138, 138, 142, 191, 191, 246, 256, 256, 256, 352, 352, 394, 394, 394, 421, 559, 559, 621, 621, 768, 794], "ζ = 1/4": [66, 66, 96, 110, 112, 112, 129, 135, 135, 139, 142, 142, 187, 187, 232, 249, 269, 269, 353, 353, 387, 387, 398, 427, 557, 557, 618, 618, 769, 797], "ζ = 1/2": [101, 101, 112, 121, 121, 132, 136, 141, 141, 154, 154, 173, 173, 177, 194, 239, 281, 281, 360, 360, 375, 375, 402, 432, 556, 556, 616, 616, 770, 799]}}, "density_of_states": {"bin_width_cm-1": 40, "percent_of_modes": [0, 2, 10, 24, 12, 1, 8, 2, 5, 8, 6, 0, 0, 3, 3, 7, 0, 0, 0, 6]}, "mean_frequency_cm-1": 304, "mean_frequency_by_element_cm-1": {"K": 134, "Th": 141, "Te": 268, "O": 394}, "debye_temperature_of_the_mean_frequency_K": 583, "widest_gap_cm-1": 132, "branch_groups": [{"branches": 18, "range_cm-1": [0, 287], "kinetic_energy_percent": {"O": 41, "K": 33, "Th": 16}}, {"branches": 6, "range_cm-1": [351, 434], "kinetic_energy_percent": {"O": 79, "Te": 20}}, {"branches": 4, "range_cm-1": [555, 621], "kinetic_energy_percent": {"O": 97}}, {"branches": 1, "range_cm-1": [753, 770], "kinetic_energy_percent": {"O": 97}}, {"branches": 1, "range_cm-1": [786, 799], "kinetic_energy_percent": {"O": 96}}], "zero_point_energy_meV_per_atom": 56.5, "vibrational_free_energy_meV_per_atom": {"50 K": 56, "100 K": 54, "200 K": 42, "298 K": 22, "600 K": -79, "1000 K": -269}, "vibrational_entropy_J_per_K_mol_atoms": {"50 K": 1.7, "100 K": 6.7, "200 K": 16.3, "298 K": 23.8, "600 K": 39.3, "1000 K": 51.5}, "isochoric_heat_capacity_J_per_K_mol_atoms": {"50 K": 4.3, "100 K": 10.5, "200 K": 17.1, "298 K": 20.3, "600 K": 23.5, "1000 K": 24.4}, "isochoric_specific_heat_at_298_K_J_per_g_K": 0.38, "mean_on_site_force_constant_N_per_m": {"K": 44, "Th": 346, "Te": 710, "O": 186}, "rms_displacement_along_one_axis_at_298_K_Å": {"K": 0.109, "Th": 0.055, "Te": 0.051, "O": 0.098}, "rms_displacement_along_one_axis_at_0_K_Å": {"K": 0.058, "Th": 0.025, "Te": 0.027, "O": 0.062}}, "structure": {"cell": {"a": 8.437}, "sites": [["K", "8c", 0.25, 0.25, 0.25], ["Th", "4a", 0, 0, 0], ["Te", "4b", 0.5, 0.5, 0.5], ["O", "24e", 0.2709, 0, 0]], "relaxed_in": "r²SCAN", "starting_structure": "a calculated one from the Alexandria database"}, "ground_state": {"method": "r²SCAN", "program": "our DFT code", "energy_above_hull_meV_per_atom": 0, "magnetic_order": "none"}, "repeats": [{"of": "harmonic phonons", "report": ["VASP repeated the harmonic phonons with r²SCAN, on our DFT code's structure, at all its wavevectors. The Born charges and ε∞ are our DFT code's.", "Stability of the harmonic phonons in r²SCAN: no mode is imaginary at the wavevectors that were calculated, and the interpolation finds none between them, though it can miss a weak instability to a uniform strain.", "At Γ the optical modes are at 87 (×3), 136 (×3), 138 (×3), 193 (×3), 258 (×3), 355 (×3), 395 (×3), 559 (×2), 621 (×3) and 795 cm⁻¹. That is without the field of a longitudinal wave, which raises no mode above the highest. The whole spectrum's top is 798 cm⁻¹.", "On the zone's boundary, where a wave doubles the cell, the lowest mode at each point is 76 cm⁻¹ at X and 102 cm⁻¹ at L. The softest has 60% of its kinetic energy on Th, 20% on Te and 13% on O, and moves the atoms mostly across the wavevector. Th moves furthest.", "Branches, with each element's share of their kinetic energy: 18 from 0 to 288 cm⁻¹ (41% O, 33% K, 16% Th); 6 from 354 to 437 cm⁻¹ (79% O, 20% Te); 4 from 555 to 621 cm⁻¹ (97% O); 1 from 754 to 772 cm⁻¹ (97% O); 1 from 785 to 798 cm⁻¹ (96% O). The widest gap between them spans 133 cm⁻¹. The lowest gap runs from 288 to 354 cm⁻¹, and the frequency of its upper edge is 1.23 times that of its lower edge.", "The mean frequency is 305 cm⁻¹. By element it is 134 for K, 142 for Th, 268 for Te and 395 for O. At 298 K the root-mean-square displacement along one axis is 0.109 Å for K, 0.054 Å for Th, 0.051 Å for Te and 0.097 Å for O.", "The zero-point energy is 56.7 meV per atom, and the vibrational free energy, with it, is 22 meV per atom at 298 K, −79 at 600 K and −268 at 1000 K. At 298 K the entropy is 23.7 and the heat capacity at constant volume 20.2 J/(K·mol of atoms), which is 81% of 3R. These leave out anharmonicity and thermal expansion.", "For this check both codes moved the atoms by about 0.025 Å, and not the first run's 0.003, so our test by energy that the electrons kept their state is looser. VASP's energy at rest isn't tested, since the codes' energies can't be compared.", "VASP repeated the forces on our DFT code's structure."], "run_times": {"this_calculation": ["Our DFT code, r²SCAN single point, 12 runs: from 16 s (10 atoms, 4×4×4 k-mesh) to 34 s (20 atoms, 32 k-points) on 4 vCPUs (Intel Xeon), summing to 5.2 min.", "Our DFT code, r²SCAN single point, 25 runs (40 atoms, 16 k-points): 9 to 26 s each on 16 vCPUs, summing to 5.5 min.", "phonopy, phonon spectrum and thermal properties from given force constants (10 atoms): 3 s on 4 vCPUs (Intel Xeon)."]}}], "notes_on_the_results": {"notes": ["The optical frequencies at Γ are without the shift of the longitudinal modes, which takes none above the highest.", "The zone's boundary is listed only where a wave doubles the cell. The softest mode there has 61% of its kinetic energy on Th, 20% on Te and 12% on O, and moves the atoms mostly across the wavevector. Th moves furthest."]}, "run_times": {"this_property": ["Our DFT code, r²SCAN single point, 13 runs: from 12 s (10 atoms, 4×4×4 k-mesh) to 49 s (20 atoms, 32 k-points) on 4 vCPUs, summing to 6.0 min.", "Our DFT code, r²SCAN single point, 25 runs (40 atoms, 16 k-points): 9 to 28 s each on 16 vCPUs, summing to 5.5 min.", "Our DFT code, r²SCAN DFPT permittivity and Born charges with their ground state (10 atoms, 4×4×4 k-mesh, further k-points of its own for the field's response): 26 s on 4 vCPUs (Intel Xeon).", "phonopy, phonon spectrum and thermal properties from given force constants (10 atoms): 3 s on 4 vCPUs (AMD EPYC).", "phonopy, phonon density of states from given force constants (10 atoms): 4 s on 4 vCPUs (AMD EPYC).", "phonopy, phonon dispersion from given force constants (10 atoms): 2 s on 4 vCPUs (AMD EPYC).", "Together these used 1.9 vCPU-hours."]}}